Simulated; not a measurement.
{"formula": "BaSb2O4", "space_group": "C2/m", "property": "refractive index and optical absorption", "method": {"name": "r²SCAN+rVV10 by independent particles, moved to HSE06's gap, without excitons, local fields, phonons or spin–orbit coupling", "program": "dft", "known_error": "In our tests on 54 crystals with direct gaps over 1.2 eV, it missed the refractive index measured below the gap by 3% on average, while Abbe numbers were about a quarter too high, and absorption near the edge was often only half the measured."}, "notes": ["Local fields would lower the index and the absorption most for light polarised perpendicular to its layers. In our tests on four layered semiconductors, that index less the one within the layers was 0.2 to 0.6 too high, so a large birefringence may be half the real one, and a small one many times too small or of the wrong sign. If p, d or f levels of Sb form a band edge, spin–orbit coupling mixes them, which can brighten a weak or forbidden transition, though not one that parity forbids, and can shrink the spread between polarisations.", "Coordinates of k are in the reciprocal axes of the conventional cell.", "The remaining notes are on the crystal's structure and ground state.", "The gap in r²SCAN+rVV10 is typically 20 to 30% too narrow, by our tests."], "structure": {"cell": {"a": 19.616, "b": 4.231, "c": 7, "beta": 95.86}, "sites": [["Ba", "4i", 0.2485, 0, 0.2486], ["Sb", "4i", 0.0901, 0, 0.7978], ["Sb", "4i", 0.4104, 0, 0.5788], ["O", "4i", 0.0959, 0, 0.5105], ["O", "4i", 0.185, 0, 0.8947], ["O", "4i", 0.3153, 0, 0.6173], ["O", "4i", 0.398, 0, 0.2879]], "relaxed_in": "r²SCAN+rVV10", "starting_structure": "a guess, made by putting other elements into another crystal's structure, and relaxing or resizing it with learned potentials"}, "values": {"refractive_index_at_long_wavelengths": 1.95, "electronic_permittivity": 3.79, "refractive_index_at_589_nm": 2.01, "refractive_index_at_589_nm_by_polarisation": {"at 33° from c": 1.96, "at 28° from a": 1.97, "along b": 2.08}, "birefringence_at_long_wavelengths": 0.097, "birefringence_at_589_nm": 0.113, "abbe_number": 22, "onset_of_direct_absorption_at_1_per_μm_eV": 4.3, "onset_above_band_gap_eV": 0.23, "onset_of_direct_absorption_at_10_per_μm_eV": 4.52, "direct_absorption_at_589_nm_per_μm": 0, "efficiency_of_an_ideal_solar_cell_0.5_μm_thick_by_direct_absorption_percent": 0.0}, "ground_state": {"method": "r²SCAN+rVV10", "program": "dft", "energy_above_hull_meV_per_atom": 7, "magnetic_order": "none"}, "notes_on_the_results": {"notes": ["Every transition is moved up by 0.80 eV, which makes the least direct gap 4.17 eV, as in HSE06. The band gap in HSE06 is 4.07 eV, and without phonons nothing is absorbed between the two.", "The transition across r²SCAN+rVV10's least direct gap, at the zone-boundary point k = (1, 0, −0.5), is forbidden or nearly so: its Kane energy 2|p|²/m is under 0.01 eV. The first transition at that point whose mean Kane energy is 1 eV or more lies 2.27 eV higher.", "Some polarisation reaches 1 per μm at 4.27 eV, and at 4.50 eV all of them do, a spread of 0.23 eV. The first polarisation lies at 9° from c and the last at 25° from a, 80° apart.", "Up to 11 eV, the mean ε₂, smoothed, has peaks of 3.4 at 5.3 eV, 4.4 at 6.6 eV and 4.1 at 9.2 eV.", "The onsets share the error of HSE06's gap. In our tests on crystals other than halides to which it gave 4 to 6 eV, HSE06 missed 14 measured band gaps by 0.4 eV on average, nearly always too narrow, and 28 edges of absorption by as much, either way."]}, "run_times": {"this_property": ["HSE06 single point with band energies (14 atoms, 25 k-points, bands at 11 k-points): 31 s on 16 vCPUs (AMD EPYC).", "r²SCAN+rVV10 single point with independent-particle optics, 2 runs (14 atoms, 60 k-points): 33 s (1 k-point for the optics, 36 empty bands) and 14 min (66 empty bands) on 4 vCPUs (AMD EPYC).", "Together these used 65 vCPU-minutes."]}}